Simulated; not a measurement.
{"material": "amorphous SiO₂/largely crystalline HfO₂ with an oxide layer of 50% Ca and 50% Po", "family": "dipole layers between amorphous silica and largely crystalline hafnia", "design": {"dopant": "Ca", "codopant": "Po", "share": 50}, "added_cations_1e14_per_cm2": {"Ca": 3.63, "Po": 3.63}, "method": "Learned potentials made this structure. NEP89 quenched the two films, and PET-MAD relaxed them, and then, with every mass set to 25 u, melted the middle of the stack at 5000 K, held it at 3200 K for 4.5 ps, cooled it to 1400 K in 9 ps and then to 100 K, and relaxed it. r²SCAN at 500 eV (PAW, Γ point, dipole correction) then relaxed it for up to 12 steps, towards 0.12 eV/Å. Atoms tagged 0 stayed where the potentials put them, and those tagged 2 moved as one body. The undoped stacks' and crystalline oxides' values were calculated beforehand in the DFT code, with the same PAW files. A threshold shift is the vacuum step of a blank, which is the same stack with a layer of HfO₂, less this stack's.", "check_against_measurements": "This method missed its check: for six elements, differences between mean shifts were 0.32 V off, where 0.25 was allowed and predicting no change gives 0.44. That supports a large change's direction, and not its size. The other quantities are unchecked. No measured shift was compared for Ca. No measured shift was compared for Po.", "limits": "There is no silicon channel, gate metal or fixed charge, and the layer was put at the interface by hand. The potentials have no explicit long-range electrostatics. PET-MAD's energies favour large dipoles more than r²SCAN's do, so it probably exaggerates differences between layers. The slab's free faces can set its gap. The melt's height is fixed by an assumed volume for each oxide, which the added thickness mostly repeats.", "note": "This is one small glass. Its step scatters from glass to glass by 0.6 to 1.2 V, depending on the layer, so only the mean of many is a prediction. A state's shares are as the DFT code divides it among the atoms, and another division would give other shares.", "zero_of_the_shifts": "The blank only adds HfO₂ to HfO₂, which should shift nothing, yet its vacuum step lies 0.26 ± 0.05 V from that of the stack with no layer, for an unknown cause. So the zero of these shifts is unsure by about that much, and those from the blank were mostly more negative than the measured ones.", "threshold_shift_of_all_cells_V": {"mean": -0.968, "standard_error": 0.074, "cells": 127, "mean_from_the_stack_with_no_layer": -0.707}, "r2SCAN": {"vacuum_step_hafnia_less_silica_eV": -2.568, "slab_gap_eV": 2.139, "highest_filled_state_shares": {"O": 0.93, "Si": 0.05, "Hf": 0.0, "Po": 0.0, "Ca": 0.01}, "lowest_empty_state_shares": {"O": 0.44, "Si": 0.05, "Hf": 0.0, "Po": 0.5, "Ca": 0.0}, "threshold_shift_V": 1.075, "largest_force_left_eV_per_angstrom": 0.117, "dopants": {"Ca": {"effective_coordination_number": 5.12, "oxygen_bond_angstrom": 2.346, "share_of_its_oxygens_on_Si": 0.67, "share_of_its_oxygens_on_Hf": 0.27}, "Po": {"effective_coordination_number": 3.62, "oxygen_bond_angstrom": 2.074, "share_of_its_oxygens_on_Si": 0.5, "share_of_its_oxygens_on_Hf": 0.44}}, "Si_O_Si_bridges": 41, "oxygens_on_one_Si": 14, "O_O_bonds": 0}, "HSE06_on_that_structure": {"vacuum_step_hafnia_less_silica_eV": -2.762, "slab_gap_eV": 3.152}, "structure_from_the_learned_potentials": {"cell_angstrom": [10.5, 10.5, 29.0], "elements": "O Si Si O O Si Si O O Si O O Si O O O O O Si O O O O O O O O O Si O O Si O O O Si Si O O O Si O O O Si O O Si O O Si Si Si O Si O O O O Si O O Si Si Si O Si Si O O O O Hf Hf O Hf Hf O O O Hf Hf O O O O O O O O O O Hf O O O Hf Hf Hf O O O O O O Hf O Hf O O O O O O O O O Hf Hf Hf O O O Hf O O O Hf O O Hf Hf Hf O O Hf O O Hf O O Hf O Hf Po Po O O O O Po Ca O Ca O O Ca Po O O O O O Ca", "tags": "10001011111010010011000010101010111011110000100001011100011010100010011012111211221212221212222112122111222112121122222121111112121121222211112211111111111111111111", "positions_angstrom": [[0.291, 10.287, 10.144], [2.773, 7.508, 6.039], [5.548, 6.995, 6.843], [3.584, 1.217, 7.784], [2.849, 0.805, 10.257], [3.217, 6.475, 8.549], [10.492, 6.474, 10.05], [0.741, 3.298, 13.338], [2.204, 9.012, 11.399], [6.196, 9.852, 13.005], [8.37, 2.391, 9.31], [2.497, 7.604, 7.638], [1.646, 0.031, 11.032], [8.548, 8.969, 5.881], [0.393, 4.509, 6.617], [9.184, 6.998, 10.909], [6.854, 7.806, 7.355], [10.115, 5.268, 8.98], [4.13, 0.856, 9.233], [4.587, 2.803, 12.84], [9.142, 8.653, 8.451], [6.147, 5.694, 6.081], [2.276, 0.732, 5.651], [8.913, 0.657, 7.418], [8.698, 1.414, 11.631], [10.33, 0.14, 5.273], [2.394, 6.991, 12.969], [8.212, 4.478, 7.324], [8.514, 1.349, 13.216], [4.796, 1.503, 5.501], [9.228, 3.969, 11.497], [2.027, 4.667, 6.571], [3.221, 6.761, 10.151], [5.79, 10.149, 11.489], [5.33, 1.866, 9.691], [0.05, 9.358, 8.871], [5.033, 3.488, 9.456], [0.418, 2.338, 10.371], [6.504, 7.999, 10.179], [4.897, 9.751, 13.915], [6.69, 4.342, 6.782], [7.545, 0.778, 5.157], [4.416, 7.71, 5.886], [2.776, 3.269, 6.161], [6.162, 9.606, 10.027], [5.593, 3.934, 7.924], [2.401, 5.958, 5.603], [9.656, 5.201, 7.433], [9.346, 6.672, 6.822], [4.823, 9.864, 9.158], [8.824, 0.057, 5.886], [9.818, 3.96, 13.045], [2.565, 6.208, 11.524], [0.631, 7.831, 9.433], [1.202, 10.078, 5.979], [2.55, 5.073, 8.059], [4.798, 6.534, 8.203], [1.053, 5.764, 11.085], [3.497, 3.564, 9.738], [6.364, 1.635, 5.914], [5.761, 4.299, 10.752], [6.475, 1.238, 7.497], [9.381, 2.532, 10.627], [3.366, 1.736, 6.268], [7.773, 1.135, 8.48], [0.888, 9.844, 7.569], [4.935, 4.21, 12.217], [8.456, 7.984, 7.147], [6.737, 3.186, 5.669], [3.461, 4.96, 12.038], [7.439, 10.392, 9.464], [1.851, 8.677, 5.385], [4.717, 3.34, 19.664], [4.571, 2.171, 23.417], [9.606, 2.233, 19.544], [8.066, 3.495, 19.744], [1.127, 8.594, 19.776], [2.82, 1.022, 23.841], [2.79, 0.902, 15.973], [0.768, 8.456, 14.408], [2.818, 10.088, 22.314], [6.323, 10.087, 22.312], [8.006, 7.292, 18.077], [4.57, 3.424, 21.835], [2.468, 6.207, 15.806], [6.323, 8.714, 23.782], [9.821, 8.713, 23.793], [8.082, 8.676, 21.83], [4.246, 1.718, 18.614], [2.818, 6.275, 23.842], [6.277, 9.846, 20.133], [4.571, 0.699, 22.026], [9.818, 4.833, 22.318], [8.07, 5.952, 22.022], [6.322, 1.022, 23.84], [2.846, 9.784, 20.216], [8.048, 8.597, 19.642], [4.57, 7.421, 23.414], [0.755, 6.527, 14.763], [1.062, 8.675, 21.83], [8.073, 3.426, 21.833], [9.893, 1.086, 16.62], [4.596, 7.133, 17.954], [6.578, 2.208, 19.413], [1.07, 0.703, 22.025], [2.817, 4.835, 22.32], [4.569, 5.949, 22.027], [0.93, 3.439, 19.658], [6.324, 4.674, 20.17], [6.322, 3.463, 23.788], [4.791, 4.546, 18.079], [8.073, 0.702, 22.022], [1.627, 0.59, 12.585], [1.451, 1.733, 18.729], [1.069, 3.424, 21.838], [2.816, 8.715, 23.782], [6.32, 6.274, 23.84], [8.073, 2.169, 23.415], [6.32, 4.836, 22.317], [6.361, 6.044, 18.246], [4.572, 8.674, 21.83], [8.052, 4.666, 18.093], [10.029, 7.379, 19.532], [6.086, 0.542, 18.329], [6.266, 7.387, 19.832], [4.485, 9.729, 18.108], [9.774, 4.697, 20.211], [8.072, 7.421, 23.413], [5.879, 3.329, 15.599], [9.816, 3.461, 23.792], [10.084, 0.619, 18.439], [2.816, 0.456, 17.838], [1.067, 7.422, 23.414], [2.837, 4.166, 20.092], [9.817, 6.27, 23.842], [9.821, 10.083, 22.315], [9.82, 1.018, 23.843], [1.068, 5.95, 22.026], [4.49, 8.443, 19.656], [7.202, 8.503, 12.998], [8.131, 10.13, 18.278], [9.657, 5.963, 18.158], [2.82, 3.464, 23.793], [1.07, 2.168, 23.42], [7.316, 6.897, 11.658], [2.506, 9.104, 13.424], [1.121, 9.699, 18.09], [9.862, 9.838, 20.208], [9.817, 5.463, 13.695], [2.623, 7.274, 19.472], [6.996, 4.736, 14.941], [8.279, 10.245, 15.79], [6.365, 0.665, 16.46], [4.899, 1.498, 14.822], [0.788, 4.683, 18.126], [7.03, 0.665, 13.587], [2.23, 2.944, 11.471], [3.003, 5.813, 17.763], [8.64, 2.942, 13.776], [10.17, 6.571, 16.369], [9.506, 0.43, 14.023], [5.874, 5.231, 13.16], [6.366, 6.139, 16.218], [0.795, 1.497, 14.793]]}, "structure_after_r2SCAN": {"cell_angstrom": [10.5, 10.5, 29.0], "elements": "O Si Si O O Si Si O O Si O O Si O O O O O Si O O O O O O O O O Si O O Si O O O Si Si O O O Si O O O Si O O Si O O Si Si Si O Si O O O O Si O O Si Si Si O Si Si O O O O Hf Hf O Hf Hf O O O Hf Hf O O O O O O O O O O Hf O O O Hf Hf Hf O O O O O O Hf O Hf O O O O O O O O O Hf Hf Hf O O O Hf O O O Hf O O Hf Hf Hf O O Hf O O Hf O O Hf O Hf Po Po O O O O Po Ca O Ca O O Ca Po O O O O O Ca", "tags": "10001011111010010011000010101010111011110000100001011100011010100010011012111211221212221212222112122111222112121122222121111112121121222211112211111111111111111111", "positions_angstrom": [[0.276, 10.313, 10.129], [2.773, 7.508, 6.039], [5.548, 6.995, 6.843], [3.584, 1.217, 7.784], [2.839, 0.846, 10.248], [3.217, 6.475, 8.549], [10.478, 6.48, 10.047], [0.596, 3.472, 13.336], [2.201, 9.089, 11.412], [6.085, 9.753, 12.939], [8.347, 2.42, 9.266], [2.497, 7.604, 7.638], [1.62, 0.093, 11.02], [8.548, 8.969, 5.881], [0.393, 4.509, 6.617], [9.166, 6.991, 10.915], [6.854, 7.806, 7.355], [10.115, 5.268, 8.98], [4.128, 0.858, 9.229], [4.512, 2.787, 12.707], [9.142, 8.653, 8.451], [6.147, 5.694, 6.081], [2.276, 0.732, 5.651], [8.913, 0.657, 7.418], [8.591, 1.406, 11.552], [10.33, 0.14, 5.273], [2.367, 7.053, 12.936], [8.212, 4.478, 7.324], [8.374, 1.299, 13.123], [4.796, 1.503, 5.501], [9.08, 3.97, 11.442], [2.027, 4.667, 6.571], [3.202, 6.788, 10.148], [5.739, 10.074, 11.424], [5.31, 1.885, 9.69], [0.05, 9.358, 8.871], [5.026, 3.504, 9.441], [0.362, 2.355, 10.423], [6.521, 7.967, 10.112], [4.733, 9.682, 13.785], [6.69, 4.342, 6.782], [7.545, 0.778, 5.157], [4.416, 7.71, 5.886], [2.776, 3.269, 6.161], [6.149, 9.563, 9.959], [5.593, 3.934, 7.924], [2.401, 5.958, 5.603], [9.656, 5.201, 7.433], [9.346, 6.672, 6.822], [4.808, 9.864, 9.111], [8.824, 0.057, 5.886], [9.615, 3.986, 12.996], [2.55, 6.241, 11.518], [0.629, 7.84, 9.457], [1.202, 10.078, 5.979], [2.55, 5.073, 8.059], [4.798, 6.534, 8.203], [1.035, 5.769, 11.102], [3.5, 3.624, 9.764], [6.364, 1.635, 5.914], [5.767, 4.337, 10.717], [6.475, 1.238, 7.497], [9.314, 2.542, 10.596], [3.366, 1.736, 6.268], [7.773, 1.135, 8.48], [0.888, 9.844, 7.569], [4.911, 4.213, 12.154], [8.456, 7.984, 7.147], [6.737, 3.186, 5.669], [3.464, 5.019, 12.057], [7.428, 10.391, 9.457], [1.851, 8.677, 5.385], [4.465, 3.484, 19.441], [4.299, 2.328, 23.19], [9.346, 2.411, 19.33], [7.798, 3.659, 19.517], [0.847, 8.76, 19.554], [2.548, 1.18, 23.614], [2.561, 0.953, 15.794], [0.532, 8.476, 14.163], [2.546, 10.246, 22.087], [6.051, 10.244, 22.085], [7.73, 7.437, 17.848], [4.298, 3.581, 21.608], [2.164, 6.324, 15.666], [6.051, 8.872, 23.555], [9.549, 8.871, 23.566], [7.81, 8.833, 21.603], [3.991, 1.855, 18.414], [2.546, 6.433, 23.615], [6.006, 10.007, 19.91], [4.299, 0.857, 21.799], [9.546, 4.991, 22.091], [7.798, 6.109, 21.795], [6.05, 1.18, 23.613], [2.568, 9.955, 19.976], [7.787, 8.738, 19.422], [4.298, 7.579, 23.187], [0.495, 6.578, 14.557], [0.79, 8.833, 21.603], [7.801, 3.583, 21.606], [9.581, 1.266, 16.428], [4.322, 7.268, 17.766], [6.33, 2.374, 19.154], [0.798, 0.86, 21.798], [2.545, 4.992, 22.093], [4.297, 6.106, 21.8], [0.663, 3.606, 19.44], [6.067, 4.832, 19.952], [6.05, 3.621, 23.561], [4.518, 4.68, 17.885], [7.8, 0.86, 21.795], [1.565, 0.67, 12.567], [1.185, 1.917, 18.492], [0.797, 3.582, 21.611], [2.544, 8.872, 23.555], [6.048, 6.431, 23.614], [7.8, 2.327, 23.188], [6.048, 4.993, 22.09], [6.067, 6.197, 18.021], [4.299, 8.832, 21.603], [7.79, 4.796, 17.837], [9.746, 7.554, 19.305], [5.825, 0.685, 18.114], [6.01, 7.549, 19.628], [4.224, 9.863, 17.892], [9.497, 4.878, 19.972], [7.8, 7.579, 23.186], [5.457, 3.382, 15.527], [9.544, 3.619, 23.565], [9.82, 0.795, 18.23], [2.557, 0.59, 17.672], [0.795, 7.58, 23.188], [2.572, 4.331, 19.86], [9.545, 6.427, 23.615], [9.549, 10.241, 22.088], [9.548, 1.176, 23.616], [0.796, 6.108, 21.799], [4.227, 8.583, 19.43], [7.078, 8.405, 12.974], [7.886, 10.272, 18.087], [9.376, 6.12, 17.944], [2.548, 3.622, 23.566], [0.797, 2.326, 23.193], [7.288, 6.849, 11.585], [2.38, 9.132, 13.418], [0.838, 9.866, 17.867], [9.603, 10.01, 19.994], [9.455, 5.497, 13.607], [2.322, 7.433, 19.225], [6.764, 4.65, 14.976], [8.066, 10.242, 15.648], [6.142, 0.71, 16.257], [4.693, 1.496, 14.622], [0.568, 4.878, 17.923], [6.903, 0.591, 13.513], [2.179, 3.03, 11.439], [2.715, 5.929, 17.585], [8.517, 2.879, 13.71], [9.914, 6.702, 16.167], [9.377, 0.366, 13.903], [5.899, 5.163, 13.127], [6.058, 6.198, 16.002], [0.589, 1.568, 14.644]]}, "run_times": ["melt and quench of 2 cells with the learned potential PET-MAD, 64 runs (164 atoms): 1,978 to 8,835 s each on 4 vCPUs (AMD EPYC, Intel Xeon).", "r²SCAN relaxation, 127 runs (164 atoms): 495 to 2,556 s each on 16 vCPUs (AMD EPYC, Intel Xeon).", "HSE06 single point, 4 runs (164 atoms): 1,406 to 2,789 s each on 16 vCPUs (Intel Xeon)."]}